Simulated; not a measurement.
{"formula": "CsAsH2", "space_group": "Pmmn", "property": "Bader charges", "method": {"name": "r²SCAN+rVV10, with Bader's analysis of the density", "program": "our DFT code", "known_error": "In our tests on over 100 crystals, our DFT code's and VASP's mean charges of an element differed by 0.01 e in the median, and by about 0.3 e at most, in perchlorates, where our DFT code's match a calculation with all the electrons."}, "notes": ["A Bader charge is not an oxidation state: in a salt it's usually smaller, and in an alloy it also counts how the atoms share the space.", "Our own script averages the atoms' charges, and gives any maximum of the density on a bond between two like atoms of a non-metal or metalloid to those atoms.", "The remaining notes are on the crystal's structure and ground state.", "The gap in r²SCAN+rVV10 is typically 20 to 30% too narrow, by our tests."], "structure": {"origin_choice": 2, "cell": {"a": 4.736, "b": 5.998, "c": 7.658}, "sites": [["Cs", "2a", 0.25, 0.25, 0.2453], ["As", "2a", 0.25, 0.25, 0.7644], ["H", "4f", 0.0182, 0.25, 0.6259]], "relaxed_in": "r²SCAN+rVV10", "starting_structure": "a calculated one from the Alexandria database"}, "values": {"mean_charges_e": {"Cs": 0.79, "As": -0.14, "H": -0.32}, "mean_basin_volumes_Å3": {"Cs": 42.1, "As": 41.6, "H": 11.2}}, "ground_state": {"method": "r²SCAN+rVV10", "program": "our DFT code", "energy_above_hull_meV_per_atom": 24, "magnetic_order": "none"}, "notes_on_the_results": {"notes": ["The basins leave out 2% of the cell, where the density is under 0.001 electrons per bohr³.", "The remaining notes are on the crystal's structure and ground state.", "The crystal's relaxation began in space group Pnma with 16 atoms in the primitive cell, and ended within 0.03 Å of the higher symmetry of space group Pmmn.", "The crystal lies 24 meV per atom above another structure of this formula, one from our own calculations in space group Amm2."]}, "run_times": {"this_property": ["Our DFT code, r²SCAN+rVV10 single point with Bader charges (8 atoms, 180 k-points): 16 s on 4 vCPUs (Intel Xeon)."]}}